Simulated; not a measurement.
{"formula": "Ti3TaSn2", "space_group": "P-3m1", "property": "magnetic moments under pressure", "method": {"name": "r²SCAN, from cells of slightly less and more volume with the shape and atoms relaxed, at 0 K", "program": "dft", "known_error": "In our tests of r²SCAN on three strongly magnetic metals, the net moment's fall with pressure was within 12% of the measured one in two of them, but three times too small in YFe₂, and in 29 crystals whose d ln m/d ln V was 1 or more, another meta-GGA found no magnetic order in half, and typically differed by a factor of two in the rest."}, "notes": ["The values leave out spin–orbit coupling."], "caution": "The crystal's structure or ground state is in some doubt; see the notes after the results.", "structure": {"cell": {"a": 4.693, "c": 5.718}, "sites": [["Ti", "1a", 0, 0, 0], ["Ti", "2d", "1/3", "2/3", 0.2999], ["Ta", "1b", 0, 0, 0.5], ["Sn", "2d", "1/3", "2/3", 0.7834]], "relaxed_in": "r²SCAN", "starting_structure": "a guess, made by putting other elements into another crystal's structure, and relaxing or resizing it with learned potentials"}, "values": {"log_moment_slope_with_log_volume": 7.24, "hydrostatic_bulk_modulus_GPa": 128}, "ground_state": {"method": "r²SCAN", "program": "dft", "energy_above_hull_meV_per_atom": 9, "magnetic_order": "antiferromagnetic"}, "notes_on_the_results": {"notes": ["With 2% less and more volume (steps of 0.02 in ln V), and the shape and atoms relaxed, in the same magnetic order, the pressure changes by +2.67 and −2.43 GPa, which is a bulk modulus of 128 GPa. Each 1% of volume changes a by 0.33% and c by 0.35%.", "The integral of the spin density's size, which is 0.34 μB per atom, changes by −14.70% when squeezed and by +14.27% when stretched, so d ln m/d ln V is 7.24.", "The remaining notes are on the crystal's structure and ground state.", "Only some starts reach its moments, and DFT often gives such a metal moments that the real one lacks, so this one's may not be real."]}, "run_times": {"this_property": ["r²SCAN relaxation in a fixed cell, 5 runs (12 atoms, 540 k-points, spin-polarised): from 21 s (1 step) to 67 s (3 steps) on 16 vCPUs, summing to 2.8 min."]}}